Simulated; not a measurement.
{"formula": "Ba3CrNb2O9", "space_group": "P-3m1", "property": "relaxed structure and formation energy", "method": {"name": "r²SCAN+U (U = 1 eV on Cr)", "program": "dft", "known_error": "On oxides and halides with a U in our tests, it missed measured formation enthalpies by 0.03 eV per atom and volumes by 1% on average. Its competing phases and elements may have used any of our builds. Put on one zero, their energies agreed within 0.13 meV per atom in nine of ten, but about one magnetic run in fifty ended in another state."}, "notes": ["A learned potential took the relaxation's first steps, and DFT finished it. No distortion of lower symmetry was looked for, except any that an order of spins or orbitals brings, so the crystal may be unstable against one.", "The hull is built from a list of measured and predicted phases of these elements, in the same method. Most of those were relaxed by a learned potential and then loosely by DFT, which in a few left the potential's cell as it was.", "The energies of the metals with a U, and of O₂, F₂ and Cl₂, each have a shift that is fitted to measured formation enthalpies.", "The states at the Fermi level are averaged over about 0.1 eV.", "A label such as Ba1 counts that element's sites, in the structure's order.", "The formation energy is relative to bcc Ba, Cr's fitted energy, bcc Nb and O₂'s fitted energy.", "Our list of phases has no other structure of this formula, so none was compared.", "r²SCAN+U can choose the wrong magnetic order, or give one to a crystal that really has none."], "caution": "Some of these results are doubtful; see the notes after them.", "structure": {"cell": {"a": 5.73, "c": 7.025}, "sites": [["Ba", "1a", 0, 0, 0], ["Ba", "2d", "1/3", "2/3", 0.3371], ["Cr", "1b", 0, 0, 0.5], ["Nb", "2d", "1/3", "2/3", 0.8252], ["O", "3e", 0.5, 0, 0], ["O", "6i", 0.1666, 0.8334, 0.6669]], "relaxed_in": "r²SCAN+U (U = 1 eV on Cr)", "before_relaxation": {"source": "a calculated one from the Open Quantum Materials Database", "space_group": "P-3m1", "cell": {"a": 5.772, "c": 7.083}, "sites": [["Ba", "1a", 0, 0, 0], ["Ba", "2d", "1/3", "2/3", 0.3374], ["Cr", "1b", 0, 0, 0.5], ["Nb", "2d", "1/3", "2/3", 0.8255], ["O", "3e", 0.5, 0, 0], ["O", "6i", 0.1663, 0.8337, 0.6664]]}}, "values": {"formation_energy_eV_per_atom": -3.134, "energy_above_hull_meV_per_atom": 7, "band_gap_eV": 0.0, "states_at_fermi_level_per_eV_per_atom": 0.15, "unenhanced_sommerfeld_coefficient_mJ_per_K2_per_mol_of_atoms": 0.36, "density_g_per_cm3": 6.6, "volume_Å3_per_atom": 13.32, "magnetic_order": "ferromagnetic", "kind_of_order_is_decided_in_this_method": true, "net_moment_μB_per_formula_unit": 2.0, "dimensions_of_bonding": 3, "is_polar": false, "nearest_neighbours_Å": {"Nb–O": 1.99, "Cr–O": 2.03, "Ba–O": 2.85}, "neighbours": {"Ba1": "12 O at 2.87 Å [BaO₁₂ cuboctahedron]", "Ba2": "12 O (3 at 2.85, 6 at 2.87 and 3 at 2.89 Å) [BaO₁₂ cuboctahedron]", "Cr": "6 O at 2.03 Å [CrO₆ octahedron]", "Nb": "6 O (3 at 1.99 and 3 at 2.06 Å) [NbO₆ octahedron]", "O1": "2 Nb at 2.06 Å (180° apart) and 4 Ba (2 at 2.87 and 2 at 2.89 Å)", "O2": "1 Nb at 1.99 Å, 1 Cr at 2.03 Å (Nb–O–Cr 179°) and 4 Ba (1 at 2.85 and 3 at 2.87 Å)"}, "shortest_distances_of_other_pairs_Å": {"Ba–Nb": 3.43, "Ba–Cr": 3.5}, "lowest_mixture_of_other_formulas": [{"formula": "Ba5Nb4O15", "space_group": "P-3m1", "share_of_atoms": 0.533, "formation_energy_eV_per_atom": -3.303, "structure_is_from": "the Materials Project"}, {"formula": "Ba2CrNbO6", "space_group": "P6_3/mmc", "share_of_atoms": 0.444, "formation_energy_eV_per_atom": -3.104, "structure_is_from": "the Materials Project"}, {"formula": "Cr", "share_of_atoms": 0.022}], "energy_above_that_mixture_meV_per_atom": 7}, "notes_on_the_results": {"notes": ["Through its 12 O, Ba1 shares faces with 6 Ba, 2 Cr and 6 Nb, and corners with 12 Ba. Through its 12 O, Ba2 shares faces with 6 Ba, 3 Cr and 5 Nb, and corners with 12 Ba. Through its 6 O, Cr shares faces with 8 Ba, and corners with 6 Nb. Through its 6 O, Nb shares faces with 8 Ba, and corners with 3 Cr and 3 Nb (Nb–O–Nb 180°).", "The lowest calculated mixture of competing phases rests on the fitted energy of Cr, with which that metal's compounds are usually off by 0.1 eV for each of its atoms, and seldom by over 0.3. Alloys and other metal-rich compounds of Cr are left out in r²SCAN+U, and one of them might lower the mixture.", "The Cr ions lie on a symmetry axis and, by a rough count from the net moment, may have their d level partly filled. Uniform strains that split it led to no clearly lower state, but no run started from a Jahn–Teller distortion that alternates from ion to ion. So r²SCAN+U could have missed a gap that needs such a distortion, or an order of the orbitals or charges.", "Occupations of the d shells' natural orbitals, out of 1 for each spin, with U = 1 eV on Cr: Cr, majority 0.98 × 3, 0.28 × 2 and minority 0.22 × 2, 0.14 × 3.", "The electrons with a U may settle in several states, and this is the lowest that a search found in this cell.", "Its Fermi level lies about 0.7 eV above a gap of about 1.7 eV, with 1 electron between them for every 15 atoms.", "The crystal comes out as a metal with its U, which suits insulators: a U favours moments, and an order of charges or orbitals that would open a gap can be missed."]}, "run_times": {"relaxation_and_ground_state": ["The learned potential PET-OMat, first guess at the structure, which DFT may not use (15 atoms): 10 s on 4 vCPUs (Intel Xeon).", "r²SCAN+U single point, 10 runs (15 atoms): from 8 s (36 k-points, spin-polarised, light settings) to 17 s (4×4×4 k-mesh, spin-polarised) on 4 vCPUs (AMD EPYC), summing to 2.1 min.", "r²SCAN+U single point, 7 runs (spin-polarised): from 13 s (30 atoms, 50 k-points, light settings) to 45 s (60 atoms, 144 k-points) on 16 vCPUs (AMD EPYC), summing to 2.5 min.", "r²SCAN+U search for the lowest filling of the orbitals, 2 runs (15 atoms, 18 k-points, spin-polarised, light settings): 9 to 11 s each on 4 vCPUs (AMD EPYC).", "r²SCAN+U relaxation, 3 runs (spin-polarised): from 19 s (15 atoms, 243 k-points, 5 steps) to 97 s (60 atoms, 98 k-points, 6 steps) on 16 vCPUs (AMD EPYC), summing to 2.4 min.", "r²SCAN+U single point with band energies, 2 runs (15 atoms, 525 k-points, spin-polarised): 14 s (bands at 23 k-points) and 29 s (bands at 131 k-points) on 16 vCPUs (AMD EPYC).", "Together these used 99 vCPU-minutes."]}}